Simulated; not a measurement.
{"formula": "LuPtBi", "space_group": "F-43m", "property": "sound speeds, the Debye temperature, and rough estimates of the thermal conductivity", "method": {"name": "Christoffel's equation for sound, starting from the crystal as relaxed in BEEF-vdW", "program": "VASP 6.6.1", "run_in": "BEEF-vdW", "by_quantity": ["Debye temperature, longitudinal speed of sound, transverse speed of sound: BEEF-vdW, from the elastic constants"], "in_general": "The elastic constants, from strained cells in the ground state's own method, give the speeds and the Debye temperature. Cahill's model gives the conductivity of a glass, and Slack's formula a rough one for the crystal, with no scattering calculated and the anharmonicity guessed from Poisson's ratio. In our test on 51 measured crystals, with r²SCAN's elastic constants, Slack's was typically off by a factor of 2.6, either way. The ground state's own program gives the stresses. Our own scripts fit the elastic constants to them, and apply the published formulas."}, "values": {"longitudinal_sound_speed_of_a_polycrystal_in_km/s": 3.26, "shear_sound_speed_of_a_polycrystal_in_km/s": 1.71, "Debye_mean_of_the_sound_speeds_in_km/s": 1.92, "highest_sound_speed_in_any_direction_in_km/s": 3.28, "lowest_sound_speed_in_any_direction_in_km/s": 1.66, "acoustic_impedance_of_a_polycrystal_in_MRayl": 41.1, "Debye_temperature_from_the_elastic_constants_in_K": 194, "least_lattice_thermal_conductivity_at_300_K_by_Cahill's_model_in_W/(m_K)": 0.42, "lattice_thermal_conductivity_at_300_K_by_Slack's_formula_in_W/(m_K)": null}, "structure": {"cell": {"a": 6.728}, "sites": [["Lu", "4a", 0, 0, 0], ["Pt", "4c", 0.25, 0.25, 0.25], ["Bi", "4b", 0.5, 0.5, 0.5]], "relaxed_in": "BEEF-vdW", "starting_structure": "a calculated one from the Materials Project"}, "notes_on_the_results": {"notes": ["Sound, from the elastic constants by VASP's BEEF-vdW: in a polycrystal 3.26 km/s lengthwise and 1.71 in shear, from a bulk modulus of 84.4 GPa, a shear modulus of 37.1 GPa and a density of 12.63 g/cm³. Its acoustic impedance is 41.1 MRayl.", "The three waves' speeds in km/s are 3.22, 1.75 and 1.75 along a. Over all directions they range from 1.66 to 3.28.", "Debye temperature: 194 K, from a mean speed of 1.92 km/s, which is over the single crystal's directions and weights the slowest waves most.", "Cahill's model gives 0.42 W/(m K) at 300 K for the conductivity that its lattice would have as a glass, which is roughly the least that it could have.", "In BEEF-vdW it is a metal, whose electrons carry and scatter heat, so Slack's estimate is left out."]}, "run_times": {"this_calculation": ["The learned potential PET-OMat, finite-difference Hessian to precondition DFT's relaxation, 2 runs (3 atoms): 7 s each on 4 vCPUs (AMD EPYC).", "VASP, BEEF-vdW relaxation in a fixed cell for the elastic constants, 2 runs (3 atoms, 16×16×16 k-mesh, 2 steps): 7.6 to 13 min each on 16 vCPUs (AMD EPYC).", "Together these used 5.5 vCPU-hours."]}}